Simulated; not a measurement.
{"formula": "Sr2CeTaO6", "space_group": "P2_1/c", "property": "Bader charges", "method": {"name": "r²SCAN+U (U = 1 eV on Ce), with Bader's analysis of the density", "program": "our DFT code", "known_error": "In our tests on over 100 crystals, our DFT code's and VASP's mean charges of an element differed by 0.01 e in the median, and by about 0.3 e at most, in perchlorates, where our DFT code's match a calculation with all the electrons."}, "notes": ["A Bader charge is not an oxidation state: in a salt it's usually smaller, and in an alloy it also counts how the atoms share the space.", "Our own script averages the atoms' charges, and gives any maximum of the density on a bond between two like atoms of a non-metal or metalloid to those atoms.", "The values leave out spin–orbit coupling.", "The remaining notes are on the crystal's structure and ground state.", "In our tests on UO₂, CeO₂ and CeF₃, the gap in r²SCAN+U was about 1 to 3 eV too narrow (against the measured gaps in Chen and Kaltsoyannis, J. Phys. Chem. C 126, 11426, 2022; Lukens et al., Chemical Science, 2023; and Itoh et al., Journal of Luminescence, 2009).", "r²SCAN+U can choose the wrong magnetic order, or give one to a crystal that really has none."], "caution": "The crystal's structure or ground state is in some doubt; see the notes after the results.", "values": {"mean_charges_e": {"Sr": 1.61, "Ce": 2.09, "Ta": 3.01, "O": -1.39}, "mean_basin_volumes_Å3": {"Sr": 16.8, "Ce": 17.4, "Ta": 9.0, "O": 14.8}}, "structure": {"cell": {"a": 5.877, "b": 6.034, "c": 10.221, "beta": 124.8}, "sites": [["Sr", "4e", 0.2604, 0.0452, 0.7482], ["Ce", "2a", 0, 0, 0], ["Ta", "2d", 0.5, 0, 0.5], ["O", "4e", 0.1766, 0.0375, 0.2731], ["O", "4e", 0.2732, 0.6852, 0.047], ["O", "4e", 0.3764, 0.2278, 0.0568]], "relaxed_in": "r²SCAN+U (U = 1 eV on Ce)", "starting_structure": "a calculated one from the Alexandria database"}, "ground_state": {"method": "r²SCAN+U", "program": "our DFT code", "energy_above_hull_meV_per_atom": 0, "magnetic_order": "ferromagnetic", "kind_of_order_is_decided_in_this_method": false}, "notes_on_the_results": {"notes": ["The remaining notes are on the crystal's structure and ground state.", "The magnetic order is undecided, since the lowest states are too close to rank with confidence.", "The gap depends on the order: in r²SCAN+U and on the same k-points, another state, with opposed spins and no net moment, has a gap that is 0.05 eV wider."]}, "run_times": {"this_property": ["Our DFT code, r²SCAN+U single point with Bader charges (20 atoms, 144 k-points, spin-polarised): 64 s on 16 vCPUs (Intel Xeon)."]}}